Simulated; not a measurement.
{"subject": "A step of wet etching: the Si–H bond of SiH–H on an edge of a ten-atom cage cut from silicon and capped with H, as on a (100) face, attacked in water by peracetic acid, as an oxidant, with 3 further water molecules", "context": "The cluster is a free molecule that stands for one site of silicon, with no lattice to hold it. The etchant is met in mixtures of HF, H₂O₂ and acetic acid. Clusters and etchants are crossed systematically, so this needn't be a workable etch, and one step's rate isn't a film's etch rate.", "cluster_smiles": "[SiH2]1[SiH]2[SiH2][SiH]3[SiH2][SiH]1[SiH2][SiH]([SiH2]2)[SiH:1]3[H:2]", "etchant_smiles": "[OH:3][O:4]C(C)=O", "numbered_atoms": "1 is the centre, 2 leaves it, and 3 or an atom like it attacks, and parts from 4. Protons on N, O, S and halogens are free to move, so the names are of the starting forms.", "total_charge": 0, "method": {"search": "A learned potential (OrbMol-v2), with a correction for the solvent that we fitted to DFT, searched at random for the complexes, intermediates and saddles, with protons passing directly or by way of the other molecules. It kept only paths on which the named etchant breaks the named bond, though a water may bind the centre too, and which leave the cluster's other bonds whole. So an attack by another of the molecules, on another bond or on a capping group may be faster. Most of that search ran on a quicker network that we taught to copy the potential, which then refined the lowest. A further search sought only a 1,2-shift, in which the oxidant's O binds one end of the bond, and the other end moves on to it as the oxidant splits. All structures are closed shells, so no path by way of radicals, or of the solid's own electrons and holes, was searched.", "structures_and_vibrations": "B3LYP-D4 in PySCF, in a C-PCM continuum of water with SMD's radii (but at least 2 Å for metals), then converged the lowest candidates, followed each saddle downhill to both its ends by relaxations in short steps, and gave the vibrations, by differences of its forces. Its basis is def2-SVP on H to F, and def2-TZVP on heavier atoms without the main groups' f functions, with diffuse functions on N, chalcogens and halogens. Every structure, vibration and energy here is from DFT or beyond. ", "energies": "Final energies are single points by PySCF, in the def2-TZVPD basis with density fitting, in SMD's continuum of water at 25 °C, with SMD18's radii for Br and I and at least 2 Å for each metal. Elements past Kr have def2's scalar-relativistic core potentials, and there is no other relativity, no spin–orbit coupling and no counterpoise correction. The second continuum is C-PCM, with 1.2 times the van der Waals radii (1.32 Å for H, and at least 2.4 Å for metals) and no surface tensions. The values in a vacuum are on the same structures. There most ions with two or more negative charges don't bind their last electrons, which only the basis holds in. CCSD(T) is a composite estimate of its basis limit in a vacuum, with ωB97M-V's solvation energy added: Hartree–Fock in quadruple zeta, MP2's correlation extrapolated from triple and quadruple zeta (both by PySCF), and Psi4's DLPNO-CCSD(T) less its local MP2 in triple zeta, with its normal cut-offs, but for a tight one on pairs and looser ones on triples. The bases are jun-cc-pV(n+d)Z for H, B to F and Al to Cl, cc-pwCVnZ for the d block, and aug-cc-pwCVnZ less its highest diffuse shell for the heavier p block, with core potentials from Cu on. The d block's outer cores and the heavier p block's d shells are correlated, and other cores are frozen. On 14 small reactions of ours, the local approximation was 0.014 eV (0.6% of their mean size) from canonical CCSD(T) on average, and at most 0.04 eV (3%), and bound every complex a little too weakly.", "charges_and_bond_orders": "Charges, Wiberg's bond orders (both in intrinsic atomic orbitals) and frontier levels are ωB97M-V's in SMD. Atoms are numbered by their lines in that point's own structure, and angles are in degrees.", "free_energies": "A free energy adds to each method's energy the zero-point and thermal terms of a rigid rotor and harmonic oscillator, with Grimme's free-rotor entropy for soft modes, at 1 mol/L. Each state is the lowest arrangement that was found for it, with no symmetry number or entropy of conformers, so values are for one bond. Changes of conformer and of hydrogen bonds, the moves of protons away from an intermediate's centre or within the reactants' and products' complexes, and a metal's uptake of water are all taken to be fast.", "barriers_and_rates": "The barrier is the largest rise in free energy along the path, from the separate reactants, their complex, or any intermediate that is reached before that rise's top. B3LYP-D4, with estimated thermal terms, judges which minima off the path are so reached. But where such a minimum seemed deep enough to raise the barrier, and its way in lay within about 30 kJ/mol of that top, ωB97M-V at 25 °C settles it for all methods. Every method's barrier is along the path that is lowest by ωB97M-V, which needn't be its own lowest. Rates are Eyring's, with no tunnelling or recrossing. The continuum is that of pure water at 25 °C at every temperature, which is a rough stand-in for a hot or concentrated bath, and its own entropy is counted in the energy. Bringing molecules together costs a gas's entropy here, so a barrier from the separate reactants probably grows too fast with temperature, by roughly 15 kJ/mol in 100 K, and these rates give no reliable activation energy."}, "known_errors": "These calculations missed their check against measurements, in every method. On 31 measured rates of molecules in water, ωB97M-V's barriers are 13 kJ/mol (17%) off on average, which is over a hundredfold in rate. It orders 49 of 53 clearly different pairs of molecules' rates rightly, but its differences are about as far off as the measured ones are large. Against 19 etch rates of Si, Ge and their compounds, each taken as one site's barrier, it's 27 kJ/mol (30%) off, and orders only 16 of 21 clear pairs rightly, so it doesn't predict selectivities. Its 22 activation energies are 30 kJ/mol (51%) too low on average. No molecule tested an oxidation, fluoride's attack on Si, or any bond of Si or Ge but Si–O, and nothing tested HfO₂, ZrO₂, a low-k film or any III–V compound but AlN. For Si–Si and Si–H bonds, ωB97M-V's barriers are 4 kJ/mol (5%) off on average against five etch rates of silicon, in baths with no oxidant. In our oxidations by peroxides, ωB97M-V is on average 14 kJ/mol (about 12% of the barrier) above CCSD(T) at 100 highest saddles whose O–O is over 1.7 Å, by up to 49, but on average level with it at 292 shorter ones. So a barrier with a long O–O is probably too high, and its choice between two mechanisms with unlike O–O lengths is unreliable. The products' complex is the lowest oxidised form that was found, which may lie further steps beyond the last saddle. In our own tests, three new searches in place of the one, with an earlier and less thorough way of following them up, moved 102 barriers by 4 kJ/mol (6%) on average, 13 of them by over 10, and by at most 26. Converging and vibrating the structures again in a triple-zeta basis on every atom moved 21 smaller cases' barriers by 1.2 kJ/mol (1.4%) on average, and by at most 4. The forces leave out the grid's response. Adding it, on a finer grid, moved 34 structures' free energies by 0.3 kJ/mol on average (0.4% of a typical barrier), and by at most 3.", "separate_reactants": {"about": "The zero of every level is the cluster alone at 1 mol/L, and the etchant together with its waters at 1 mol/L, each in the continuum.", "cluster": {"centre": "Si10", "centre's_charge": 0.24, "centre's_neighbours": [{"atoms": "Si10–H25", "group": "H, which leaves", "length_ang": 1.49, "bond_order": 0.96, "charge": -0.1}, {"atoms": "Si10–Si4", "group": "SiH(Si)(Si)", "length_ang": 2.348, "bond_order": 0.99, "charge": 0.03, "angle_from_the_leaving_atom": 110}, {"atoms": "Si10–Si8", "group": "SiH(Si)(Si)", "length_ang": 2.347, "bond_order": 0.99, "charge": 0.03, "angle_from_the_leaving_atom": 110}, {"atoms": "Si10–H26", "group": "H", "length_ang": 1.49, "bond_order": 0.96, "charge": -0.1, "angle_from_the_leaving_atom": 108}], "highest_filled_eV": -9.508, "lowest_empty_eV": 0.382}, "etchant_with_its_waters": {"molecules": "C₂H₄O₃ + 3 H₂O", "highest_filled_eV": -11.032}}, "mechanism": "oxidation in several steps", "lowest_path_found": [{"point": "the reactants' complex", "molecules": "Si₁₀H₁₆ + C₂H₄O₃ + 3 H₂O", "free_energy_at_25_C_kJ_per_mol": {"ωB97M-V": 20.4, "PBE0-D3(BJ)": 19.2, "r²SCAN-D4": 22.7, "LC-ωPBE-D3(BJ)": 18.4, "ωB97M-V in C-PCM": 33.3}, "energy_without_thermal_terms_by_ωB97M-V_kJ_per_mol": -33.8, "centre": "Si10", "centre's_charge": 0.24, "centre's_neighbours": [{"atoms": "Si10–H11", "group": "H, which leaves", "length_ang": 1.49, "bond_order": 0.96, "charge": -0.1}, {"atoms": "Si10–Si4", "group": "SiH(Si)(Si)", "length_ang": 2.347, "bond_order": 0.99, "charge": 0.03, "angle_from_the_leaving_atom": 110}, {"atoms": "Si10–Si8", "group": "SiH(Si)(Si)", "length_ang": 2.347, "bond_order": 0.99, "charge": 0.04, "angle_from_the_leaving_atom": 110}, {"atoms": "Si10–H34", "group": "H", "length_ang": 1.49, "bond_order": 0.96, "charge": -0.1, "angle_from_the_leaving_atom": 108}]}, {"point": "saddle 1", "what": "Between the two ends of its descents, Si10–O12 forms, H39 moves from O17 to O18 and H40 moves from O12 to O17.", "unstable_mode_per_cm": "372i", "that_mode_mostly_changes": ["O17–H39", "O18–H39"], "free_energy_at_25_C_kJ_per_mol": {"ωB97M-V": 89.4, "PBE0-D3(BJ)": 83.8, "r²SCAN-D4": 76.0, "LC-ωPBE-D3(BJ)": 93.6, "ωB97M-V in C-PCM": 100.8}, "energy_without_thermal_terms_by_ωB97M-V_kJ_per_mol": 36.8, "note": "By ωB97M-V, with the thermal terms, it lies under a neighbouring minimum, and so is no barrier from that side.", "centre": "Si10", "centre's_charge": 0.46, "centre's_neighbours": [{"atoms": "Si10–H11", "group": "H, which leaves", "length_ang": 1.49, "bond_order": 0.92, "charge": -0.15}, {"atoms": "Si10–Si4", "group": "SiH(Si)(Si)", "length_ang": 2.352, "bond_order": 0.96, "charge": 0.01, "angle_from_the_leaving_atom": 117}, {"atoms": "Si10–Si8", "group": "SiH(Si)(Si)", "length_ang": 2.448, "bond_order": 0.82, "charge": -0.07, "angle_from_the_leaving_atom": 95}, {"atoms": "Si10–O12", "group": "O(O)", "length_ang": 2.052, "bond_order": 0.27, "charge": -0.51, "hydrogen_bonds_accepted": 1, "angle_from_the_leaving_atom": 87}, {"atoms": "Si10–H34", "group": "H", "length_ang": 1.495, "bond_order": 0.89, "charge": -0.15, "angle_from_the_leaving_atom": 121}], "other_changing_bonds": [{"atoms": "O12–H40", "length_ang": 1.552, "bond_order": 0.18}, {"atoms": "O17–H39", "length_ang": 1.27, "bond_order": 0.36}, {"atoms": "O17–H40", "length_ang": 1.024, "bond_order": 0.66}, {"atoms": "O18–H39", "length_ang": 1.155, "bond_order": 0.47}]}, {"point": "intermediate 1", "what": "an adduct", "molecules": "Si₁₀C₂H₁₉O₃⁻ + H₃O⁺ + 2 H₂O", "free_energy_at_25_C_kJ_per_mol": {"ωB97M-V": 91.5, "PBE0-D3(BJ)": 86.9, "r²SCAN-D4": 79.4, "LC-ωPBE-D3(BJ)": 97.2, "ωB97M-V in C-PCM": 103.5}, "energy_without_thermal_terms_by_ωB97M-V_kJ_per_mol": 34.6, "centre": "Si10", "centre's_charge": 0.47, "centre's_neighbours": [{"atoms": "Si10–H11", "group": "H, which leaves", "length_ang": 1.491, "bond_order": 0.91, "charge": -0.15}, {"atoms": "Si10–Si4", "group": "SiH(Si)(Si)", "length_ang": 2.352, "bond_order": 0.96, "charge": 0.01, "angle_from_the_leaving_atom": 117}, {"atoms": "Si10–Si8", "group": "SiH(Si)(Si)", "length_ang": 2.457, "bond_order": 0.81, "charge": -0.08, "angle_from_the_leaving_atom": 94}, {"atoms": "Si10–O12", "group": "O(O)", "length_ang": 2.021, "bond_order": 0.29, "charge": -0.52, "hydrogen_bonds_accepted": 1, "angle_from_the_leaving_atom": 88}, {"atoms": "Si10–H34", "group": "H", "length_ang": 1.496, "bond_order": 0.89, "charge": -0.15, "angle_from_the_leaving_atom": 121}]}, {"point": "saddle 2", "what": "Between the two ends of its descents, H11–O12 forms, Si10–H11 breaks, O12–O13 breaks and H35 moves from O19 to O16.", "unstable_mode_per_cm": "582i", "that_mode_mostly_changes": ["H11–O12", "O12–O13"], "free_energy_at_25_C_kJ_per_mol": {"ωB97M-V": 134.5, "PBE0-D3(BJ)": 114.7, "r²SCAN-D4": 84.9, "LC-ωPBE-D3(BJ)": 155.3, "ωB97M-V in C-PCM": 149.0}, "energy_without_thermal_terms_by_ωB97M-V_kJ_per_mol": 78.7, "centre": "Si10", "centre's_charge": 0.57, "centre's_neighbours": [{"atoms": "Si10–H11", "group": "H, which leaves", "length_ang": 1.562, "bond_order": 0.66, "charge": -0.11}, {"atoms": "Si10–Si4", "group": "SiH(Si)(Si)", "length_ang": 2.358, "bond_order": 0.94, "charge": -0.01, "angle_from_the_leaving_atom": 124}, {"atoms": "Si10–Si8", "group": "SiH(Si)(Si)", "length_ang": 2.435, "bond_order": 0.82, "charge": -0.05, "angle_from_the_leaving_atom": 87}, {"atoms": "Si10–O12", "group": "O(O)", "length_ang": 1.812, "bond_order": 0.45, "charge": -0.54, "hydrogen_bonds_accepted": 1, "angle_from_the_leaving_atom": 63}, {"atoms": "Si10–H34", "group": "H", "length_ang": 1.495, "bond_order": 0.9, "charge": -0.16, "angle_from_the_leaving_atom": 122}], "other_changing_bonds": [{"atoms": "H11–O12", "length_ang": 1.767, "bond_order": 0.18}, {"atoms": "O12–O13", "length_ang": 1.672, "bond_order": 0.69}, {"atoms": "O16–H35", "length_ang": 1.555, "bond_order": 0.16}, {"atoms": "O19–H35", "length_ang": 1.021, "bond_order": 0.66}]}, {"point": "the products' complex", "molecules": "Si₁₀H₁₆O + C₂H₄O₂ + 3 H₂O", "free_energy_at_25_C_kJ_per_mol": {"ωB97M-V": -391.9, "PBE0-D3(BJ)": -390.4, "r²SCAN-D4": -385.9, "LC-ωPBE-D3(BJ)": -394.4, "ωB97M-V in C-PCM": -383.6}, "energy_without_thermal_terms_by_ωB97M-V_kJ_per_mol": -459.5, "centre": "Si10", "centre's_charge": 0.74, "centre's_neighbours": [{"atoms": "Si10–H11", "group": "H(O), which leaves", "length_ang": 2.318, "bond_order": 0, "charge": 0.38}, {"atoms": "Si10–Si4", "group": "SiH(Si)(Si)", "length_ang": 2.352, "bond_order": 0.94, "charge": -0.01}, {"atoms": "Si10–Si8", "group": "SiH(Si)(Si)", "length_ang": 2.355, "bond_order": 0.94, "charge": -0.03}, {"atoms": "Si10–O12", "group": "OH", "length_ang": 1.666, "bond_order": 0.76, "charge": -0.89, "hydrogen_bonds_accepted": 1}, {"atoms": "Si10–H34", "group": "H", "length_ang": 1.488, "bond_order": 0.93, "charge": -0.13}]}], "barrier": {"at_25_C_kJ_per_mol": {"ωB97M-V": 134.5, "PBE0-D3(BJ)": 114.7, "r²SCAN-D4": 84.9, "LC-ωPBE-D3(BJ)": 155.3, "ωB97M-V in C-PCM": 149.0}, "range_over_the_methods_kJ_per_mol": 70.4, "that_range_as_percent_of_ωB97M-V's_barrier": 52, "by_ωB97M-V_it_runs": "from the separate reactants to saddle 2", "its_parts_by_ωB97M-V_kJ_per_mol": {"energy_in_a_vacuum": 93.0, "the_continuum": -14.2, "zero_point_energy": -1.1, "thermal_enthalpy": 0.4, "minus_T_times_entropy": 56.5}, "the_same_rise_by_the_structures'_B3LYP-D4_kJ_per_mol": 125.8}, "rates": [{"celsius": 25, "barrier_by_ωB97M-V_kJ_per_mol": 134.5, "log10_of_the_rate_per_second_with_1_mol_per_L_of_etchant": {"ωB97M-V": -10.8, "PBE0-D3(BJ)": -7.3, "r²SCAN-D4": -2.1, "LC-ωPBE-D3(BJ)": -14.4, "ωB97M-V in C-PCM": -13.3}, "log10_of_the_dilute_rate_constant_from_the_separate_reactants_by_ωB97M-V_L_per_mol_s": -10.8}, {"celsius": 80, "barrier_by_ωB97M-V_kJ_per_mol": 145.4, "log10_of_the_rate_per_second_with_1_mol_per_L_of_etchant": {"ωB97M-V": -8.6, "PBE0-D3(BJ)": -5.7, "r²SCAN-D4": -1.3, "LC-ωPBE-D3(BJ)": -11.7, "ωB97M-V in C-PCM": -10.8}}], "another_path": {"mechanism": "oxidation in one step", "points": ["the reactants' complex", {"point": "saddle 3", "what": "Between the two ends of its descents, Si10–O12 forms, H11–O12 forms, Si10–H11 breaks, O12–O13 breaks and H44 moves from O12 to O19.", "unstable_mode_per_cm": "578i", "that_mode_mostly_changes": ["H11–O12", "O12–O13"], "free_energy_at_25_C_kJ_per_mol": {"ωB97M-V": 139.5, "PBE0-D3(BJ)": 117.6, "r²SCAN-D4": 85.3, "LC-ωPBE-D3(BJ)": 159.5, "ωB97M-V in C-PCM": 154.3}, "energy_without_thermal_terms_by_ωB97M-V_kJ_per_mol": 87.1, "centre": "Si10", "centre's_charge": 0.55, "centre's_neighbours": [{"atoms": "Si10–H11", "group": "H, which leaves", "length_ang": 1.563, "bond_order": 0.66, "charge": -0.1}, {"atoms": "Si10–Si4", "group": "SiH(Si)(Si)", "length_ang": 2.353, "bond_order": 0.95, "charge": -0.01, "angle_from_the_leaving_atom": 120}, {"atoms": "Si10–Si8", "group": "SiH(Si)(Si)", "length_ang": 2.428, "bond_order": 0.83, "charge": -0.04, "angle_from_the_leaving_atom": 87}, {"atoms": "Si10–O12", "group": "O(O)", "length_ang": 1.835, "bond_order": 0.43, "charge": -0.53, "hydrogen_bonds_accepted": 1, "angle_from_the_leaving_atom": 62}, {"atoms": "Si10–H34", "group": "H", "length_ang": 1.493, "bond_order": 0.9, "charge": -0.15, "angle_from_the_leaving_atom": 124}], "other_changing_bonds": [{"atoms": "H11–O12", "length_ang": 1.759, "bond_order": 0.18}, {"atoms": "O12–O13", "length_ang": 1.689, "bond_order": 0.68}, {"atoms": "O12–H44", "length_ang": 1.541, "bond_order": 0.18}, {"atoms": "O19–H44", "length_ang": 1.028, "bond_order": 0.65}]}, "the products' complex"], "barrier_at_25_C_kJ_per_mol": {"ωB97M-V": 139.5, "PBE0-D3(BJ)": 117.6, "r²SCAN-D4": 85.3, "LC-ωPBE-D3(BJ)": 159.5, "ωB97M-V in C-PCM": 154.3}}, "rival_saddles": [{"between_the_same_states_as": "saddle 3", "point": "saddle 4", "what": "Between the two ends of its descents, Si10–O12 forms, H11–O12 forms, Si10–H11 breaks, O12–O13 breaks, H35 moves from O12 to O18 and H42 moves from O18 to O13.", "unstable_mode_per_cm": "776i", "that_mode_mostly_changes": ["H11–O12", "Si10–H11"], "free_energy_at_25_C_kJ_per_mol": {"ωB97M-V": 145.5, "PBE0-D3(BJ)": 112.1, "r²SCAN-D4": 74.6, "LC-ωPBE-D3(BJ)": 165.6, "ωB97M-V in C-PCM": 157.7}, "energy_without_thermal_terms_by_ωB97M-V_kJ_per_mol": 101.3, "centre": "Si10", "centre's_charge": 0.28, "centre's_neighbours": [{"atoms": "Si10–H11", "group": "H, which leaves", "length_ang": 1.599, "bond_order": 0.62, "charge": 0.01}, {"atoms": "Si10–Si4", "group": "SiH(Si)(Si)", "length_ang": 2.341, "bond_order": 0.99, "charge": 0.05, "angle_from_the_leaving_atom": 103}, {"atoms": "Si10–Si8", "group": "SiH(Si)(Si)", "length_ang": 2.34, "bond_order": 0.99, "charge": 0.04, "angle_from_the_leaving_atom": 106}, {"atoms": "Si10–O12", "group": "OH(O)", "length_ang": 2.933, "bond_order": 0.11, "charge": -0.43, "hydrogen_bonds_accepted": 1, "angle_from_the_leaving_atom": 6}, {"atoms": "Si10–H34", "group": "H", "length_ang": 1.486, "bond_order": 0.96, "charge": -0.08, "angle_from_the_leaving_atom": 106}], "other_changing_bonds": [{"atoms": "H11–O12", "length_ang": 1.355, "bond_order": 0.3}, {"atoms": "O12–O13", "length_ang": 1.773, "bond_order": 0.59}], "other_imaginary_modes_counted_as_real_per_cm": ["6i"]}], "net_reaction": {"about": "That bond's reaction with the neutral reagent, between separate molecules in the continuum with no explicit water, each at 1 mol/L but for water, which is pure. The path's own products may differ from these, as by taking up water. Against eight measured equilibria, ωB97M-V's net reactions are 28 kJ/mol (109%) too favourable for the four in which HF replaces a borate's OH, and 6 (47%) off on average for the rest.", "smiles": "CC(=O)OO + [SiH2]1[SiH]2[SiH2][SiH]3[SiH2][SiH]1[SiH2][SiH]([SiH2]2)[SiH2]3 >> CC(=O)O + O[SiH]1[SiH]2[SiH2][SiH]3[SiH2][SiH]([SiH2]2)[SiH2][SiH]1[SiH2]3", "free_energy_at_25_C_kJ_per_mol": {"ωB97M-V": -404.9, "PBE0-D3(BJ)": -396.0, "r²SCAN-D4": -391.3, "LC-ωPBE-D3(BJ)": -406.4, "CCSD(T)": -412.1, "ωB97M-V in C-PCM": -400.5}, "energy_without_thermal_terms_by_ωB97M-V_kJ_per_mol": -414.1}, "starts_in_the_search": 10713, "series": ["Si–H on cages cut from silicon, in which what changes is the site", "SiH–H on an edge of a ten-atom cage cut from silicon and capped with H, as on a (100) face with each etchant"], "structures_ang": {"the separate cluster": ["Si 2.608 -0.470 -0.555", "Si 1.339 -1.629 1.045", "Si -0.480 -2.666 -0.016", "Si -1.821 -1.046 -1.058", "Si -0.543 0.114 -2.649", "Si 1.279 1.159 -1.601", "Si 0.479 2.664 0.014", "Si -0.793 1.516 1.619", "Si 0.545 -0.113 2.651", "Si -2.605 0.468 0.556", "H 3.126 -1.426 -1.574", "H 3.776 0.179 0.103", "H 2.189 -2.660 1.708", "H -1.287 -3.418 0.986", "H 0.016 -3.638 -1.030", "H -2.979 -1.706 -1.727", "H -0.052 -0.833 -3.688", "H -1.392 1.138 -3.322", "H 2.089 1.896 -2.615", "H -0.364 3.701 -0.643", "H 1.624 3.352 0.674", "H -1.299 2.478 2.642", "H -0.253 -0.840 3.678", "H 1.694 0.539 3.339", "H -3.433 -0.253 1.562", "H -3.466 1.494 -0.097"], "the reactants' complex": ["Si 1.046 0.423 -1.790", "Si 0.343 1.971 -0.173", "Si -0.921 3.650 -1.218", "Si -2.793 2.707 -2.275", "Si -2.076 1.145 -3.875", "Si -0.821 -0.543 -2.833", "Si -2.167 -1.615 -1.236", "Si -2.870 -0.066 0.382", "Si -0.995 0.888 1.421", "Si -4.117 1.623 -0.668", "H -4.586 2.609 0.346", "O 2.619 -2.411 3.066", "O 2.260 -1.142 3.617", "C 2.635 -0.096 2.846", "C 2.358 1.196 3.551", "O 3.147 -0.216 1.752", "O 0.455 -3.152 1.812", "O 1.582 -3.625 -0.600", "O 3.901 -2.316 0.046", "H 1.880 1.116 -2.812", "H 1.879 -0.634 -1.160", "H 1.529 2.582 0.492", "H -1.366 4.650 -0.207", "H -0.081 4.361 -2.222", "H -3.589 3.779 -2.941", "H -3.257 0.548 -4.560", "H -1.246 1.827 -4.907", "H -0.369 -1.535 -3.852", "H -1.412 -2.721 -0.588", "H -3.358 -2.207 -1.907", "H -3.712 -0.753 1.404", "H -1.428 1.859 2.464", "H -0.211 -0.181 2.099", "H -5.319 1.031 -1.320", "H 1.761 -2.692 2.594", "H 1.560 1.089 4.296", "H 2.100 1.962 2.808", "H 3.284 1.503 4.064", "H -0.161 -2.406 1.748", "H 0.773 -3.310 0.883", "H 2.436 -3.150 -0.436", "H 1.168 -3.156 -1.340", "H 3.636 -1.667 0.735", "H 4.504 -2.926 0.496"], "saddle 1": ["Si 2.764 -3.258 -2.565", "Si 3.277 -2.114 -0.580", "Si 2.549 0.105 -0.791", "Si 0.233 0.220 -1.163", "Si -0.277 -1.020 -3.091", "Si 0.444 -3.244 -2.919", "Si -0.646 -4.179 -1.067", "Si -0.199 -2.847 0.813", "Si 2.105 -3.091 1.200", "Si -0.935 -0.513 0.742", "H -2.377 -0.847 0.571", "O -1.536 1.413 1.111", "O -2.434 1.952 0.128", "C -2.106 3.182 -0.277", "C -3.048 3.681 -1.332", "O -1.153 3.811 0.157", "O -2.210 2.185 3.466", "O -0.044 3.080 4.081", "O 1.018 3.256 1.750", "H 3.461 -2.622 -3.719", "H 3.253 -4.664 -2.475", "H 4.753 -2.145 -0.355", "H 2.881 0.866 0.451", "H 3.270 0.773 -1.914", "H -0.064 1.644 -1.499", "H -1.749 -0.992 -3.333", "H 0.368 -0.366 -4.267", "H 0.127 -3.980 -4.179", "H -0.214 -5.598 -0.895", "H -2.110 -4.214 -1.358", "H -0.865 -3.546 1.966", "H 2.503 -2.392 2.459", "H 2.536 -4.513 1.351", "H -0.377 -0.230 2.100", "H -2.865 2.899 3.409", "H -3.406 4.680 -1.044", "H -3.896 3.002 -1.482", "H -2.483 3.779 -2.272", "H -1.092 2.661 3.837", "H -2.031 1.869 2.509", "H 0.433 2.435 4.633", "H 0.447 3.134 3.179", "H 0.227 3.315 1.161", "H 1.467 2.433 1.499"], "intermediate 1": ["Si 2.897 -3.089 -2.645", "Si 3.337 -2.011 -0.607", "Si 2.551 0.193 -0.753", "Si 0.241 0.262 -1.167", "Si -0.200 -0.924 -3.146", "Si 0.584 -3.131 -3.043", "Si -0.516 -4.159 -1.246", "Si -0.145 -2.878 0.686", "Si 2.156 -3.089 1.108", "Si -0.936 -0.552 0.699", "H -2.364 -0.930 0.499", "O -1.575 1.315 1.136", "O -2.485 1.856 0.164", "C -2.200 3.108 -0.198", "C -3.160 3.614 -1.232", "O -1.268 3.755 0.258", "O -2.312 2.028 3.540", "O -0.102 2.972 4.139", "O 0.885 3.238 1.845", "H 3.593 -2.385 -3.760", "H 3.427 -4.482 -2.604", "H 4.809 -2.010 -0.353", "H 2.837 0.916 0.523", "H 3.278 0.921 -1.833", "H -0.083 1.688 -1.465", "H -1.668 -0.932 -3.413", "H 0.442 -0.208 -4.287", "H 0.311 -3.829 -4.335", "H -0.047 -5.571 -1.114", "H -1.972 -4.226 -1.573", "H -0.812 -3.640 1.798", "H 2.518 -2.436 2.402", "H 2.619 -4.505 1.206", "H -0.385 -0.328 2.072", "H -2.109 1.704 2.605", "H -3.560 4.583 -0.900", "H -3.978 2.908 -1.415", "H -2.599 3.778 -2.166", "H -1.079 2.568 3.950", "H -2.542 1.238 4.055", "H 0.349 3.097 3.196", "H -0.203 3.851 4.545", "H 0.099 3.285 1.243", "H 1.367 2.435 1.590"], "saddle 2": ["Si 1.797 4.388 -0.736", "Si 2.676 2.213 -0.821", "Si 1.165 0.857 -1.995", "Si -0.895 0.747 -0.877", "Si -1.740 2.936 -0.746", "Si -0.267 4.370 0.382", "Si 0.025 3.517 2.545", "Si 0.781 1.299 2.378", "Si 2.894 1.381 1.361", "Si -0.700 -0.267 1.244", "H 0.357 -1.366 1.582", "O -1.087 -1.970 0.762", "O -2.556 -2.271 0.022", "C -2.433 -2.750 -1.181", "C -3.738 -2.805 -1.934", "O -1.370 -3.109 -1.706", "O 2.609 -2.561 -0.216", "O -0.366 -4.375 1.783", "O 0.655 -4.202 -0.559", "H 2.746 5.292 -0.026", "H 1.624 4.921 -2.118", "H 3.993 2.235 -1.525", "H 0.964 1.403 -3.368", "H 1.739 -0.511 -2.159", "H -1.828 -0.012 -1.763", "H -3.057 2.931 -0.045", "H -1.982 3.446 -2.127", "H -0.831 5.753 0.415", "H -1.284 3.570 3.260", "H 0.970 4.385 3.307", "H 1.015 0.815 3.778", "H 3.478 0.009 1.286", "H 3.869 2.222 2.116", "H -1.903 -0.020 2.095", "H -0.112 -3.698 -1.007", "H -4.603 -2.741 -1.262", "H -3.777 -3.724 -2.533", "H -3.756 -1.941 -2.618", "H 2.669 -1.937 -0.958", "H 2.403 -2.005 0.555", "H -1.111 -4.993 1.855", "H -0.767 -3.485 1.614", "H 1.431 -3.543 -0.445", "H 0.303 -4.404 0.385"], "the products' complex": ["Si 2.731 -2.524 2.761", "Si 0.626 -3.557 2.668", "Si 0.381 -4.551 0.558", "Si 0.492 -2.903 -1.111", "Si 2.568 -1.810 -1.008", "Si 2.866 -0.856 1.116", "Si 1.181 0.730 1.505", "Si -0.926 -0.289 1.314", "Si -1.060 -1.951 2.972", "Si -1.214 -1.317 -0.785", "H -0.488 0.398 -2.165", "O -1.255 -0.230 -2.046", "O -0.410 3.646 -0.790", "C -1.349 3.661 0.007", "C -1.236 4.227 1.393", "O -2.532 3.156 -0.270", "O 0.560 1.671 -2.417", "O -2.855 1.974 -2.540", "O -0.995 2.851 -4.415", "H 2.943 -1.918 4.106", "H 3.798 -3.542 2.547", "H 0.526 -4.599 3.731", "H -0.927 -5.260 0.475", "H 1.458 -5.558 0.347", "H 0.330 -3.538 -2.453", "H 2.627 -0.743 -2.045", "H 3.669 -2.774 -1.286", "H 4.202 -0.193 1.183", "H 1.330 1.284 2.880", "H 1.322 1.855 0.546", "H -2.000 0.718 1.550", "H -2.393 -2.615 2.922", "H -0.916 -1.325 4.316", "H -2.541 -1.989 -0.813", "H -2.442 1.098 -2.364", "H -2.136 4.799 1.657", "H -1.159 3.382 2.099", "H -0.337 4.849 1.482", "H 0.261 2.371 -1.790", "H 1.497 1.513 -2.226", "H -2.293 2.351 -3.258", "H -2.587 2.730 -1.202", "H -1.035 2.366 -5.253", "H -0.283 2.413 -3.899"], "saddle 3": ["Si 2.382 1.060 -4.332", "Si 0.653 2.532 -3.739", "Si -1.182 1.279 -2.990", "Si -0.608 -0.042 -1.136", "Si 1.143 -1.478 -1.755", "Si 2.999 -0.238 -2.477", "Si 3.661 1.182 -0.730", "Si 1.853 2.547 -0.113", "Si 1.351 3.900 -1.967", "Si -0.001 1.236 0.744", "H 0.989 0.661 1.808", "O -0.673 0.137 2.051", "O -2.324 -0.219 2.037", "C -2.805 -0.447 3.229", "C -4.285 -0.759 3.210", "O -2.150 -0.436 4.274", "O -1.357 -3.649 0.549", "O -0.668 -2.766 4.600", "O 0.106 -2.304 2.200", "H 3.558 1.833 -4.822", "H 1.933 0.177 -5.447", "H 0.259 3.349 -4.925", "H -1.674 0.397 -4.086", "H -2.299 2.198 -2.628", "H -1.793 -0.898 -0.820", "H 1.536 -2.333 -0.600", "H 0.689 -2.390 -2.844", "H 4.108 -1.161 -2.864", "H 4.096 0.346 0.427", "H 4.848 1.976 -1.161", "H 2.357 3.454 0.970", "H 0.251 4.851 -1.635", "H 2.521 4.721 -2.396", "H -0.938 2.367 1.010", "H -0.463 -2.844 1.546", "H -4.787 -0.123 3.953", "H -4.412 -1.809 3.518", "H -4.732 -0.611 2.220", "H -1.864 -3.027 0.001", "H -0.815 -4.149 -0.083", "H 0.043 -2.701 5.257", "H -1.187 -1.935 4.689", "H -0.154 -2.567 3.157", "H -0.163 -1.317 2.101"], "saddle 4": ["Si -1.516 3.687 2.876", "Si -2.992 1.876 3.116", "Si -1.851 0.066 4.080", "Si -0.039 -0.544 2.712", "Si 1.425 1.271 2.438", "Si 0.274 3.082 1.483", "Si -0.579 2.497 -0.624", "Si -2.038 0.670 -0.413", "Si -3.820 1.238 1.013", "Si -0.860 -1.086 0.588", "H 0.475 -1.264 -0.274", "O 1.507 -1.726 -1.022", "O 2.902 -2.247 -1.984", "C 3.769 -1.273 -2.055", "C 5.002 -1.658 -2.853", "O 3.636 -0.163 -1.547", "O -1.545 -2.344 -3.252", "O 0.130 -3.857 -1.721", "O 0.444 -0.448 -3.375", "H -2.238 4.849 2.290", "H -1.001 4.089 4.215", "H -4.131 2.265 3.995", "H -1.338 0.441 5.426", "H -2.768 -1.096 4.237", "H 0.677 -1.724 3.274", "H 2.561 0.864 1.566", "H 1.972 1.671 3.763", "H 1.206 4.237 1.332", "H 0.526 2.144 -1.558", "H -1.322 3.652 -1.200", "H -2.550 0.230 -1.741", "H -4.735 0.073 1.158", "H -4.586 2.360 0.404", "H -1.569 -2.390 0.529", "H 1.031 -2.593 -1.268", "H 5.117 -0.934 -3.674", "H 5.877 -1.571 -2.191", "H 4.943 -2.675 -3.258", "H -2.297 -2.013 -2.738", "H -0.929 -1.574 -3.328", "H -0.532 -3.403 -2.306", "H 0.623 -4.454 -2.306", "H 0.254 0.496 -3.262", "H 0.886 -0.718 -2.545"]}, "run_times": ["search by a learned potential (OrbMol-v2) plus a model of solvation, 2 runs (44 atoms): 530 to 885 s each on 32 vCPUs (AMD EPYC, Intel Xeon).", "convergence of saddles, with the descents to their ends, by B3LYP-D4 in C-PCM water, in PySCF, 4 runs (44 atoms): 3,559 to 4,874 s each on 32 vCPUs (AMD EPYC, Intel Xeon).", "relaxation of the lowest candidates by B3LYP-D4 in C-PCM water, in PySCF, 3 runs (44 atoms): 1,617 to 2,082 s each on 32 vCPUs (AMD EPYC, Intel Xeon).", "vibrations by B3LYP-D4 in C-PCM water, in PySCF, 23 runs (26 to 44 atoms): 543 to 2,826 s each on 32 vCPUs (AMD EPYC, Intel Xeon).", "def2-TZVPD single points in PySCF, in four functionals in SMD water, and in ωB97M-V also in C-PCM and a vacuum, 7 runs (44 atoms): 1,326 to 1,861 s each on 16 vCPUs (AMD EPYC, Intel Xeon).", "search by a learned potential (OrbMol-v2) plus a model of solvation, 4 runs (18 to 27 atoms): 37 to 634 s each on 16 vCPUs (AMD EPYC).", "relaxation of the lowest candidates by B3LYP-D4 in C-PCM water, in PySCF, 2 runs (26 to 27 atoms): 52 to 231 s each on 16 vCPUs (AMD EPYC).", "relaxation of the lowest candidates by B3LYP-D4 in C-PCM water, in PySCF, 3 runs (8 to 18 atoms): 30 to 246 s each on 4 vCPUs (AMD EPYC).", "vibrations by B3LYP-D4 in C-PCM water, in PySCF (18 atoms): 214 s on 16 vCPUs (AMD EPYC).", "search by a learned potential (OrbMol-v2) plus a model of solvation, 2 runs (8 to 9 atoms): 22 to 279 s each on 4 vCPUs (AMD EPYC).", "vibrations by B3LYP-D4 in C-PCM water, in PySCF, 2 runs (8 to 9 atoms): 50 to 58 s each on 4 vCPUs (AMD EPYC).", "def2-TZVPD single points in PySCF, in four functionals in SMD water, and in ωB97M-V also in C-PCM and a vacuum, 4 runs (8 to 26 atoms): 44 to 874 s each on 4 vCPUs (AMD EPYC).", "def2-TZVPD single points in PySCF, in four functionals in SMD water, and in ωB97M-V also in C-PCM and a vacuum (27 atoms): 688 s on 8 vCPUs (AMD EPYC)."]}